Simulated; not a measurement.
{"formula": "BeGeAs2", "space_group": "I-42d", "property": "point defect", "of": {"defect": "Ge on As's site"}, "method": {"name": "DD-RSH-CAM supercell at one k-point, with the atoms held where r²SCAN left them after a search in PBEsol, and corrected for its size", "program": "VASP 6.6.1, with our DFT code for the band gap and the permittivities, our DFT code for the step to the valence-band top, and pydefect 0.10.1 for the correction", "known_error": "This sort of defect wasn't checked systematically, but donors' levels deeper than 0.1 eV were 0.4 eV from measured ones on average, and anion vacancies' 0.2 eV. Any check of this hybrid's levels against measurement, here or in the notes, used r²SCAN's step from the supercell's highest filled level to the valence-band top. None was repeated with the hybrid's own step, which is used here. That step is calculated in our DFT code, and is taken to be the same in VASP."}, "notes": ["Charges from +1 to −1 were calculated, in a supercell of 48 atoms whose images lie 10.1 Å apart. There, at one mean-value k-point, away from Γ, VASP relaxed seven defect structures with PBEsol, and then, with r²SCAN, the best at each charge that the defect held. A relaxation stops, often at its first step in the second functional, once it is predicted to gain under 4 meV more in the first or 8 meV in the second, and that gain is counted. One that runs out of steps may have up to 50 meV left. The size correction (after Kumagai and Oba) uses a static permittivity of 12.1 to 12.3 by axis.", "Only the nearest neighbours are listed, so longer bonds may be left out."], "values": {"host_band_gap_eV": 1.29, "stable_charges": [0, -1], "transition_levels": [{"charges": "0/-1", "above_valence_band_eV": 0.23, "below_conduction_band_eV": 1.06}]}, "structure": {"cell": {"a": 5.4, "c": 10.849}, "sites": [["Be", "4a", 0, 0, 0], ["Ge", "4b", 0, 0, 0.5], ["As", "8d", 0.2217, 0.25, 0.125]], "relaxed_in": "r²SCAN", "starting_structure": "a calculated one from the Materials Project"}, "ground_state": {"method": "r²SCAN", "program": "our DFT code", "energy_above_hull_meV_per_atom": 0, "magnetic_order": "none"}, "notes_on_the_results": {"notes": ["VASP then ran DD-RSH-CAM on three of the defect's structures and on the perfect cell, with the atoms held. Those are the states that were stable in r²SCAN or might become so, and the hybrid hasn't tested any other charge. The valence-band top is the perfect cell's highest level, moved by DD-RSH-CAM's own step from its k-point to the true top, and the gap of 1.3 eV is DD-RSH-CAM's by our DFT code. The step from the perfect cell's highest filled level to the valence-band top is 0.65 eV, by two DD-RSH-CAM runs in our DFT code on r²SCAN's structures: the perfect supercell at its one k-point, and the crystal's own cell on a k-mesh. Having only one k-point shifts that level, usually downwards through the exact exchange, and counting the step from it cancels that error. DD-RSH-CAM's share of exact exchange falls from 100% at short range to 9% at long range, which is the inverse of the crystal's electronic permittivity, and is half way between at 0.4 Å.", "As the Fermi level rises through the gap, the defect's charge goes from 0 to −1. (0/−1) lies 0.23 eV above the valence-band top and 1.06 eV below the conduction-band bottom. No positive state was found to be stable in the gap (though the crossing (+1/0) lies only 0.18 eV inside the valence band).", "Counting from the valence-band top, the study from r²SCAN's energies, in HSE06's gap of 1.3 eV, has (0/−1) at 0.24 eV. That puts (0/−1) 1.06 eV below HSE06's conduction-band bottom.", "At a charge of −1, it has 2 Be at 2.24 Å and 2 Ge at 2.42 Å, where As had 2 Be at 2.26 Å and 2 Ge at 2.43 Å. At a charge of 0, with one unpaired electron and 34% of the atoms' spin on one Ge, it has 2 Be at 2.27 to 2.36 Å and 2 Ge at 2.43 Å, where As had 2 Be at 2.26 Å and 2 Ge at 2.43 Å.", "The remaining notes are on the crystal's structure and ground state.", "At its size, the gap in r²SCAN is typically 20 to 40% too narrow, by our tests, and can be under half the real one."]}, "run_times": {"this_property": ["Our DFT code, r²SCAN DFPT permittivity and Born charges with their ground state (8 atoms, 147 k-points, 8×8×8 k-mesh for the density and further k-points of its own for the field's response): 44 s on 16 vCPUs (AMD EPYC).", "Our DFT code, RPA@r²SCAN dielectric matrix at one q-point with its ground state (8 atoms, 4 k-points, 660 empty bands, 150 eV screening cutoff): 11 s on 16 vCPUs (AMD EPYC).", "Our DFT code, DD-RSH-CAM single point (8 atoms, 5×5×5 k-mesh): 36 s on 16 vCPUs (AMD EPYC).", "Our DFT code, DD-RSH-CAM's screened stand-in single point with band energies (8 atoms, 5×5×5 k-mesh, bands at 4 k-points): 72 s on 16 vCPUs (AMD EPYC).", "Our DFT code, r²SCAN single point (8 atoms, 75 k-points): 8 s on 4 vCPUs (AMD EPYC).", "Our DFT code, HSE06 single point with band energies (8 atoms, 5×5×5 k-mesh, bands at 4 k-points): 63 s on 16 vCPUs (AMD EPYC).", "Our DFT code, r²SCAN single point with band energies (8 atoms, 147 k-points, bands at 4 k-points): 8 s on 4 vCPUs (AMD EPYC).", "Our DFT code, r²SCAN DFPT Γ-point phonons, permittivity and Born charges with their ground state (8 atoms, 147 k-points, 8×8×8 k-mesh for the density and further k-points of its own for the field's response): 3.5 min on 4 vCPUs (Intel Xeon 6975P-C).", "pydefect, finite-size charge corrections, 10 runs: 2 to 3 s each on 4 vCPUs (Intel Xeon), summing to 22 s.", "Our DFT code, DD-RSH-CAM single point of the perfect supercell for the step to the valence-band top (48 atoms, 1 k-point): 29 s on 16 vCPUs (Intel Xeon).", "Our DFT code, DD-RSH-CAM single point with band edges for the step to the valence-band top (8 atoms, 125 k-points): 24 s on 16 vCPUs (Intel Xeon).", "Its runs, timed or not, include those on the perfect crystal, and the semilocal search for the defect's structures."]}}